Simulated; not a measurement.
{"formula": "AcCrO4Br", "space_group": "C2/m", "property": "band gap", "method": {"name": "HSE06, without phonons or spin–orbit coupling, but for the values that name the coupling", "program": "dft", "known_error": "We have no test on chromates, and in our tests on 35 oxides of other early transition metals with wide gaps, HSE06 lay 1.0 eV above the measured edge of absorption on average."}, "notes": ["The chromate ion also absorbs light below this gap, by an excitation within the ion, so the gap is no edge of absorption.", "HSE06's band edges were sought on its k-mesh, at points where the ground state's bands lie at or near their edges, and where its own levels pointed to a narrower gap. So a place that symmetry doesn't fix is usually taken from those bands, and is only rough.", "The change that spin–orbit coupling makes to the gap is from HSE06 made self-consistent with it.", "Coordinates of k are in the reciprocal axes of the conventional cell."], "values": {"band_gap_eV": 2.07, "gap_type": "indirect", "valence_top_at": "zone-boundary point k = (1, 0, 0)", "conduction_bottom_at": "zone-boundary point k = (0, 0, 0.5)", "least_direct_gap_eV": 2.18, "least_direct_gap_at": "near k = (0.41, 0.38, 0.01)", "band_gap_with_spin_orbit_eV": 2.04, "least_direct_gap_with_spin_orbit_eV": 2.14}, "structure": {"cell": {"a": 10.743, "b": 7.556, "c": 7.072, "beta": 103.22}, "sites": [["Cr", "4i", 0.135, 0, 0.256], ["Ac", "4i", 0.2637, 0, 0.8557], ["Br", "4i", 0.471, 0, 0.2458], ["O", "4i", 0.0178, 0, 0.7632], ["O", "4i", 0.2076, 0, 0.4838], ["O", "8j", 0.1776, 0.1724, 0.1383]], "relaxed_in": "r²SCAN", "starting_structure": "a calculated one from the Alexandria database"}, "ground_state": {"method": "r²SCAN", "program": "dft", "energy_above_hull_meV_per_atom": 0, "band_gap_eV": 1.3, "band_gap_with_spin_orbit_eV": 1.27, "magnetic_order": "none"}, "run_times": {"this_property": ["HSE06 single point with band energies (14 atoms, 48 k-points, bands at 5 k-points): 30 s on 32 vCPUs (Intel Xeon).", "HSE06 single point with band energies (14 atoms, 18 k-points, bands at 3 k-points): 26 s on 16 vCPUs (Intel Xeon).", "HSE06+SOC single point with band energies (14 atoms, 18 k-points, bands at 3 k-points): 11 min on 32 vCPUs (Intel Xeon).", "Together these used 6.4 vCPU-hours."]}}